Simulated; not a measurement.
{"step": "BBB* → B2* + B*", "face": "Ir(111)", "about": "Part of a survey of atoms and small clusters of C, B, Si and P, some with N or O, which a precursor or co-reactant might leave in the thermal atomic layer deposition of Ir on itself. The slab was cut from the crystal at rev-vdW-DF2's lattice (a = 3.859 Å), and is 11.1 Å thick, with its lowest 67% of atoms held. In rev-vdW-DF2's tests of this slab with Cl, CO and an adatom, a finer k-mesh than the energies' moved an energy of adsorption by up to 0.02 eV (1.0%), a wider cell (where the site was the same) by 0.05 eV (2.3%), and more held layers by 0.06 eV (2.9%), where the percentages are of those energies' mean size.", "method": "Plane-wave PAW DFT in our DFT code. rev-vdW-DF2 made the structures and vibrations, from starts that learned potentials proposed, and r²SCAN+rVV10, optB88-vdW and RPBE are single points on those structures. optB88-vdW is close kin to rev-vdW-DF2, so their agreement shows little, and RPBE has no dispersion, so it binds large fragments too weakly. A star marks what is adsorbed. Each fragment is alone in its cell on a clean face, where a film that grows is crowded and rough. Energies are electronic, with no zero-point energy unless they say so. The slab is Ir96, with its lowest 64 atoms held, in a cell of 1.03 nm² by 25 Å, with a dipole correction. Its k-mesh is 2×2 shifted for structures and 3×3 shifted for energies, which are extrapolated from a Gaussian smearing of 0.2 eV. Each energy had a search for lower electronic states. rev-vdW-DF2's also tested for a magnet, and the other methods have spin only where it found one. Wavenumbers are with the slab held still, so by the reduced mass the stretch of a bond to one of its atoms is too low, by up to about half where that atom is much the lighter. Reactants and products are each at their lowest found, and apart, from runs that aren't among those timed here. Atoms count as bonded within 1.22 times the sum of their covalent radii plus 0.1 Å, and hollows of different stacking aren't told apart.", "search": "The learned potential PET-MAD began 18 scans and 40 guesses with the bonds half made, and refined the lowest, which it also tried at 24 other places. Another learned potential climbed from 32 copies of the lowest tops. DFT tried 1 of the lowest paths, and a lower one may exist. Moves between sites and conformers are taken to be faster than the step. One calculator jumped between all these structures, which is the likely cause of any warning on its trajectory's energy.", "known_errors": ["Against 15 barriers of small molecules on Ru, Rh, Ir and NiAl, derived from measurements (three are those of functionals that match molecular beams, one of them RPBE), the mean absolute error was 0.41 eV (46% of the mean size) in rev-vdW-DF2, 0.50 (55%) in r²SCAN+rVV10, 0.35 (39%) in optB88-vdW and 0.16 (18%) in RPBE. On average rev-vdW-DF2 put the 7 from the gas 0.56 eV (77%) too low, the 5 splittings on the surface 0.29 eV (31%) too low and the 3 recombinations 0.28 eV (22%) too high. In rev-vdW-DF2, 29 differences between them of over 0.2 eV (0.87 on average) were 58% off, and 86% had the right sign. So rev-vdW-DF2 missed our pass mark (0.2 eV and 25%, with differences under 50% off and 85% right in sign). RPBE met it. Trends between faces are barely tested. No measured case had a halogen, a precursor or a large ligand, or was on Mo or a silicide.", "No measured case had B, Si, P, a bare cluster or a C–C scission, and the error in an energy of formation grows with each atom.", "A random 162 steps were searched again on PET-MAD alone, about three times as hard and from another seed. In rev-vdW-DF2 its top was over 0.1 eV lower (about 14% of a typical barrier) in 24, and that much higher in 11. Only 10 of the lower ones were converged saddles that lead to the products, and those were at most 0.5 eV lower.", "As a test of the program alone, VASP made r²SCAN+rVV10 single points on the same structures for 1099 steps of smaller fragments without spin. Its barriers differed from our DFT code's by a mean 0.004 eV (0.6% of their mean size), and by at most 0.03."], "outcome": "The top is a saddle that was converged on DFT's forces, with a negative curvature along its mode. DFT relaxations from its two sides gave the structures before and after it. Those could stop at 0.05 eV/Å, so either may be a shelf and no true minimum.", "top_above_the_reactants_eV": {"rev-vdW-DF2": 0.67, "r²SCAN+rVV10": 0.68, "optB88-vdW": 0.66, "RPBE": 0.69, "range": "0.03 eV, 4% of their mean size (0.02 eV without RPBE)"}, "reaction_energy_eV": {"rev-vdW-DF2": -0.12, "r²SCAN+rVV10": -0.18, "optB88-vdW": -0.14, "RPBE": -0.06, "range": "0.12 eV, 96% of their mean size (0.06 eV without RPBE)", "signs": "agree"}, "rates": {"about": "By transition-state theory, at kT/h over the highest in free energy of the top and the two sides, with no tunnelling, diffusion or count of equivalent paths. Where two fragments meet, a constant is per site, and is to be multiplied by both coverages. The adsorbate's atoms vibrate harmonically on a rigid slab, with imaginary modes and those under 50 cm⁻¹ raised to that, which understates the entropy of what is loosely bound.", "°C": [200, 300, 400], "forward": {"rev-vdW-DF2_zero_point_change_to_the_top_eV": -0.03, "rev-vdW-DF2_prefactor_over_the_top_at_300_°C_per_s": "7.0e+12", "log10_rate_constant_per_s": {"rev-vdW-DF2": [6.0, 7.2, 8.1], "r²SCAN+rVV10": [5.8, 7.1, 8.0], "optB88-vdW": [6.1, 7.3, 8.2], "RPBE": [5.7, 7.0, 7.9], "range": [0.4, 0.3, 0.3], "range_without_RPBE": [0.3, 0.2, 0.2]}}, "backward": {"rev-vdW-DF2_zero_point_change_to_the_top_eV": -0.03, "rev-vdW-DF2_prefactor_over_the_top_at_300_°C_per_s": "8.5e+12", "log10_rate_constant_per_s": {"rev-vdW-DF2": [4.8, 6.2, 7.3], "r²SCAN+rVV10": [4.0, 5.6, 6.7], "optB88-vdW": [4.7, 6.1, 7.2], "RPBE": [5.1, 6.5, 7.5], "range": [1.1, 0.9, 0.8], "range_without_RPBE": [0.8, 0.6, 0.6]}}}, "in_rev-vdW-DF2": {"apart": {"BBB*": "B to 3 Ir (×3)", "B*": "B to 3 Ir", "B2*": "B to 3 Ir (×2)"}, "along_the_path": {"before": {"eV_against_the_top_on_the_structures_mesh": -0.66, "parting_B1–B2_Å": 1.69, "bonded": "B to 3 Ir (×3)"}, "top": {"eV_against_the_top_on_the_structures_mesh": 0.0, "parting_B1–B2_Å": 2.18, "bonded": "B to 3 Ir (×3)"}, "after": {"eV_against_the_top_on_the_structures_mesh": -0.36, "parting_B1–B2_Å": 2.87, "bonded": "B to 3 Ir (×3)"}}, "at_the_top": {"bonds_to_the_slab_Å": {"B1–Ir(s)": [1.95, 1.97, 2.5], "B2–Ir(s)": [2.06, 2.12, 2.18], "B3–Ir(s)": [2.02, 2.11, 2.13]}, "own_bonds_Å": {"B2–B3": 1.68}, "bader_charge_e": 0.79, "bader_charges_e": {"B1": 0.43, "B2": 0.14, "B3": 0.22}, "work_function_eV": {"clean": 5.75, "with_it": 5.6}, "d_band_centre_of_the_bonded_atoms_when_clean_eV": -2.13, "largest_move_of_a_slab_atom_Å": 0.23, "wavenumbers_cm-1": "294i 315 387 421 496 592 607 617 882", "structure_Å": "B1 0.00 0.00 1.37; B2 1.31 1.74 1.42; B3 1.39 3.42 1.36; Ir(s) -1.47 0.20 0.10; Ir(s) 0.02 -2.13 0.06; Ir(s) 1.53 0.14 0.14; Ir(s) 2.85 2.56 0.09; Ir(s) -0.09 2.59 0.08; Ir(s) 1.38 5.00 0.11"}}, "run_times": ["a search for a fragment's poses with the learned potential PET-MAD (99 atoms): 343 s on 16 vCPUs (Intel Xeon).", "a search for a step's saddles with the learned potential PET-MAD (99 atoms): 774 s on 16 vCPUs (AMD EPYC).", "rev-vdW-DF2 search for a saddle and its ends in our DFT code, with the learned potential PET-MAD choosing the steps (99 atoms): 425 s on 16 vCPUs (AMD EPYC).", "rev-vdW-DF2 relaxation of a slab in our DFT code (96 atoms): 58 s on 16 vCPUs (AMD EPYC).", "rev-vdW-DF2 single point on a slab in our DFT code, with a search for lower electronic states, 3 runs (96 to 99 atoms): 31 to 891 s each on 16 vCPUs (AMD EPYC, Intel Xeon).", "r²SCAN+rVV10 single point on a slab in our DFT code, with a search for lower electronic states, 2 runs (96 to 99 atoms): 200 to 286 s each on 16 vCPUs (AMD EPYC).", "optB88-vdW single point on a slab in our DFT code, with a search for lower electronic states, 2 runs (96 to 99 atoms): 49 to 80 s each on 16 vCPUs (AMD EPYC, Intel Xeon).", "RPBE single point on a slab in our DFT code, with a search for lower electronic states, 2 runs (96 to 99 atoms): 59 to 108 s each on 16 vCPUs (AMD EPYC, Intel Xeon).", "searches for saddles and their ends with a learned potential, and not DFT (99 atoms): 12 s on one shared H100.", "rev-vdW-DF2 force constants of an adsorbate by finite differences in our DFT code (99 atoms): 419 s on 16 vCPUs (AMD EPYC)."]}